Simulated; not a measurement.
{"formula": "KPrTe4", "space_group": "P4/nbm", "property": "dielectric response", "method": {"name": "r²SCAN perturbation theory for the field, and r²SCAN+rVV10 finite displacements for the vibrations, at 0 K", "program": "our DFT code", "known_error": "In our tests against measurements, in r²SCAN, electronic permittivities of main-group and closed-shell compounds were typically 4% too high (65 crystals), and static ones under 20 were 4% off (85, mostly measured at room temperature), but no tested crystal had 4f in the core without being an oxide."}, "notes": ["In our tests on crystals that have gaps under 1.5 eV and no Pb or Bi, the electronic permittivity was up to 40% off.", "The indices and the reflectance, at normal incidence, hold well below the gap and above the vibrations, and the polarisability is by Clausius and Mossotti's relation. A single permittivity is a mean over directions, and the single index and the reflectance follow from the mean electronic permittivity. The principal indices are listed lowest first, and the birefringence is their spread.", "Tensors have x along a and y in the plane of a and b, and a Born tensor is that of the atom at its site's listed position, with a row for each direction of the field.", "The listed frequencies are harmonic, at Γ and transverse, with each degenerate set given once. Stability away from Γ wasn't calculated.", "The values leave out spin–orbit coupling.", "The remaining notes are on the crystal's structure and ground state.", "Pr is calculated as trivalent, with its 4f electrons held in the core, so their moment and levels are left out. Its PAW file is pslibrary's, regenerated with an added f projector that was set by agreement with VASP.", "Without spin–orbit coupling, a narrow gap in r²SCAN+rVV10 of a compound of Sb, Te, Hg or Tl can be too wide as well as too narrow.", "The ground state's values with spin–orbit coupling are our DFT code's without it, plus the changes that VASP finds in r²SCAN, since our DFT code can't add it with our PAW files that hold 4f electrons in the core."], "caution": "Some of these results are doubtful; see the notes after them.", "values": {"static_permittivity": 11.7, "electronic_permittivity": 8.83, "ionic_permittivity": 2.91, "refractive_index": 2.97, "principal_refractive_indices": [2.183, 3.296, 3.296], "birefringence": 1.113, "reflectance_below_the_gap": 0.246, "electronic_polarisability_Å3_per_formula_unit": 36.2, "static_permittivity_tensor": [[14.2, 0, 0], [0, 14.2, 0], [0, 0, 6.77]], "electronic_permittivity_tensor": [[10.9, 0, 0], [0, 10.9, 0], [0, 0, 4.76]], "born_charges_e": [{"site": "K", "mean": 1.38, "tensor": [[1.11, 0, 0], [0, 1.11, 0], [0, 0, 1.92]]}, {"site": "Pr", "mean": 3.04, "tensor": [[3.73, 0, 0], [0, 3.73, 0], [0, 0, 1.67]]}, {"site": "Te", "mean": -1.11, "tensor": [[-1.21, -1.12, 0.51], [-1.12, -1.21, -0.51], [0, 0, -0.9]]}], "infrared_active_frequencies_cm-1": [78, 81, 95, 127, 132, 143, 174], "permittivity_that_each_adds": [0.0, 0.34, 0.03, 0.65, 1.87, 0.02, 0.0], "other_optical_frequencies_cm-1": [33, 52, 58, 72, 74, 85, 87, 87, 107, 108, 111, 113, 130, 137, 171, 180, 181], "highest_polar_longitudinal_frequency_cm-1": 174}, "structure": {"origin_choice": 2, "cell": {"a": 6.946, "c": 8.707}, "sites": [["K", "2a", 0.25, 0.25, 0], ["Pr", "2b", 0.25, 0.25, 0.5], ["Te", "8m", 0.1078, 0.8922, 0.2789]], "relaxed_in": "r²SCAN+rVV10", "starting_structure": "a measured one from the Crystallography Open Database"}, "ground_state": {"method": "r²SCAN+rVV10", "program": "our DFT code", "energy_above_hull_meV_per_atom": 0, "magnetic_order_without_4f_moments": "none"}, "notes_on_the_results": {"notes": ["The least direct gap is only 1.21 eV in r²SCAN+rVV10, whose gaps are usually too narrow, so the electronic permittivity and the figures that grow with it may be too large. In our tests r²SCAN's ε∞ was 7% above measurement in GaAs, but 29% in Cu₂O, whose band edge has d states.", "Of the 2.91 that the ions add to the mean permittivity, 1.87 comes from the vibration at 132 cm⁻¹ (kinetic energy 60% Pr and 36% Te), 0.65 from that at 127 cm⁻¹ (53% K, 25% Pr and 22% Te) and 0.34 from that at 81 cm⁻¹ (83% Te and 13% K). The polar vibrations' mean frequency, weighted by what each adds and taken over inverse squares, is 120 cm⁻¹.", "The lowest optical vibration's kinetic energy is 74% Te and 25% Pr, and the highest one's 100% Te.", "The structure's symmetry forbids piezoelectricity."]}, "run_times": {"this_property": ["Our DFT code, r²SCAN+rVV10 finite-difference Γ-point phonons with their ground state (12 atoms, 64 k-points): 4.5 min on 16 vCPUs (AMD EPYC).", "Our DFT code, r²SCAN DFPT permittivity and Born charges with their ground state (12 atoms, 64 k-points, 240-point k-mesh for the field's response in a reduced basis): 5.8 min on 16 vCPUs (AMD EPYC).", "Together these used 2.7 vCPU-hours."]}}